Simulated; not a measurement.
{"formula": "Bi2Mo3O12", "space_group": "P2_1/c", "property": "relaxed structure and ground state", "method": {"name": "SCAN", "program": "VASP 6.6.1", "in_general": "The crystal is relaxed with density functional theory in VASP, a plane-wave PAW code, using SCAN, a meta-GGA functional, with spin. DFT starts from a learned potential's guess (PET-MAD or PET-OMat) where that lies near the starting structure, and from the starting structure too where the guess goes far. A few collinear magnetic orders are tried wherever a moment survives, and the relaxation keeps the starting symmetry unless such an order lowers it. All this is at 0 K, for perfectly ordered crystals, without zero-point energy, spin–orbit coupling, a Hubbard U or long-range dispersion forces. VASP gives the energies, forces and stresses, and our own optimiser moves the atoms and the cell, with the stress corrected for the finite cutoff.", "caveats": ["Spin–orbit coupling, which is left out, may narrow this gap. In our tests on 266 insulators with bismuth, pooled over methods from PBE and r²SCAN to hybrids and G₀W₀, it took 0.45 eV off the gap in the median, and up to 1.7."]}, "caution": "Some of these results are doubtful; see the notes after them.", "structure": {"cell": {"a": 7.689, "b": 11.427, "c": 11.877, "beta": 114.51}, "sites": [["Bi", "4e", 0.0921, 0.1294, 0.4206], ["Bi", "4e", 0.263, 0.6328, 0.7574], ["Mo", "4e", 0.0451, 0.6142, 0.4188], ["Mo", "4e", 0.2604, 0.1319, 0.7993], ["Mo", "4e", 0.4231, 0.6498, 0.1063], ["O", "4e", 0.0455, 0.209, 0.7994], ["O", "4e", 0.0592, 0.0528, 0.2395], ["O", "4e", 0.1282, 0.2102, 0.0787], ["O", "4e", 0.137, 0.5486, 0.5769], ["O", "4e", 0.1577, 0.058, 0.658], ["O", "4e", 0.2208, 0.6966, 0.1477], ["O", "4e", 0.2326, 0.7059, 0.4317], ["O", "4e", 0.2956, 0.5588, 0.978], ["O", "4e", 0.3034, 0.0282, 0.9102], ["O", "4e", 0.3774, 0.2079, 0.4299], ["O", "4e", 0.4572, 0.0502, 0.2799], ["O", "4e", 0.4883, 0.1858, 0.7964]], "relaxed_in": "SCAN", "starting_structure": "a calculated one from the Materials Project", "before_relaxation": {"space_group": "P2_1/c", "cell": {"a": 7.695, "b": 11.408, "c": 11.848, "beta": 114.31}, "sites": [["Bi", "4e", 0.093, 0.1293, 0.4224], ["Bi", "4e", 0.2611, 0.6328, 0.7582], ["Mo", "4e", 0.0477, 0.6154, 0.4189], ["Mo", "4e", 0.2594, 0.1318, 0.7952], ["Mo", "4e", 0.4239, 0.6484, 0.1069], ["O", "4e", 0.0471, 0.2075, 0.8012], ["O", "4e", 0.059, 0.0517, 0.2384], ["O", "4e", 0.1244, 0.2119, 0.0769], ["O", "4e", 0.1421, 0.5485, 0.5752], ["O", "4e", 0.1526, 0.0575, 0.6535], ["O", "4e", 0.22, 0.6961, 0.1464], ["O", "4e", 0.2328, 0.7074, 0.4279], ["O", "4e", 0.297, 0.5578, 0.9777], ["O", "4e", 0.3105, 0.0272, 0.9056], ["O", "4e", 0.3785, 0.2068, 0.4307], ["O", "4e", 0.4579, 0.0479, 0.2802], ["O", "4e", 0.4831, 0.1889, 0.7897]]}}, "values": {"volume_Å3_per_atom": 13.96, "density_g_per_cm3": 6.28, "formation_energy_eV_per_atom": -1.871, "band_gap_eV": 2.84, "least_direct_gap_eV": 2.87, "magnetic_order": "none"}, "notes_on_the_results": {"notes": ["Relaxed Bi₂Mo₃O₁₂: space group P2_1/c, 68 atoms in the primitive cell, 13.96 Å³ per atom, 6.28 g/cm³", "Neighbours: Bi1 and Bi2 have 8 O at 2.18 to 2.85 Å. Mo1, Mo2 and Mo3 have 5 O (4 at 1.70 to 1.89 and 1 at 2.16 to 2.34 Å) [more O from 2.58 Å]. O1 and O6 have 1 Mo at 1.87 to 1.89 Å and 2 Bi at 2.28 to 2.35 Å. O2 has 1 Mo at 1.85 Å and 2 Bi at 2.24 and 2.59 Å. O3 and O7 have 1 Mo at 1.74 Å and 1 Bi at 2.56 to 2.85 Å (Mo–O–Bi 128 to 130°). O4, O10 and O12 have 2 Mo (1 at 1.87 to 1.88 and 1 at 2.16 to 2.34 Å) and 1 Bi at 2.18 to 2.33 Å. O5 and O8 have 1 Mo at 1.75 to 1.77 Å and 2 Bi at 2.58 to 2.77 Å. O9 has 1 Mo at 1.70 Å. O11 has 1 Mo at 1.71 Å and 1 Bi at 2.52 Å (Mo–O–Bi 137°). The shortest Mo–Mo distance is 3.34 Å, Bi–Mo 3.57 Å and Bi–Bi 3.81 Å.", "DFT ends in this structure from the starting structure. From a learned potential's guess it ends with 60 of the 68 atoms over 0.15 Å from their places here, by up to 0.58 Å for O, in a cell that is strained by up to 5%. That is 33 meV lower for all 68 atoms together, though on another k-mesh.", "Formation energy: −1.871 eV per atom, from rhombohedral Bi (space group R-3m), bcc Mo (space group Im-3m) and O₂ molecules.", "Magnetism: no moments survive from a start with parallel spins.", "Band gap (SCAN): 2.84 eV, indirect, from a point near k = (0.17, 0, 0.33) to Γ. At their nearest, the two edges' k-points lie 0.29 Å⁻¹ apart. The least direct gap is 2.87 eV, at a point near k = (0.1, 0, 0.4). Spin–orbit coupling, which is left out, may narrow this gap. In our tests on 266 insulators with bismuth, pooled over methods from PBE and r²SCAN to hybrids and G₀W₀, it took 0.45 eV off the gap in the median, and up to 1.7. Here k is in the reciprocal axes of the conventional cell."]}, "run_times": {"this_calculation": ["The learned potential PET-MAD, first guess at the structure, which DFT may not use (68 atoms): 33 s on 4 vCPUs (AMD EPYC).", "VASP, SCAN single point, 4 runs (68 atoms): from 25 min (6 k-points, spin-polarised, light settings) to 52 min (24 k-points) on 16 vCPUs, summing to 2.4 h.", "The learned potential PET-OMat, finite-difference Hessian to precondition DFT's relaxation, 3 runs (68 atoms): 22 to 25 s each on 4 vCPUs (AMD EPYC), summing to 71 s.", "VASP, SCAN relaxation, 3 runs (68 atoms): from 68 min (6 k-points, 8 steps) to 97 min (4 k-points, 15 steps) on 16 vCPUs, summing to 3.9 h.", "VASP, SCAN single point with band energies (68 atoms, 12 k-points, bands at 75 k-points): 3.6 h on 16 vCPUs (AMD EPYC).", "Together these used 159 vCPU-hours."]}}